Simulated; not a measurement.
{"formula": "Y6P3Se2S", "space_group": "C2/m", "property": "electric field gradients and quadrupole couplings", "method": {"name": "r²SCAN", "program": "dft", "known_error": "In our tests on 74 crystals, 83 quadrupole couplings of various elements lay typically 10% from the measured ones, and within 25% four times in five, though small ones can be far off."}, "notes": ["The gradients are for atoms at rest. Vzz is the tensor's principal value of largest size. A coupling is the size of eQVzz/h, for the isotope's tabulated quadrupole moment Q (Stone, IAEA, INDC(NDS)-0833, 2021). A site's number counts its element's sites in the structure's order."], "caution": "Some of these results are doubtful; see the notes after them.", "structure": {"cell": {"a": 17.586, "b": 4.005, "c": 8.081, "beta": 103.93}, "sites": [["Y", "4i", 0.1617, 0, 0.0958], ["Y", "4i", 0.1684, 0, 0.5705], ["Y", "4i", 0.4952, 0, 0.7545], ["P", "2a", 0, 0, 0], ["P", "4i", 0.3327, 0, 0.6656], ["Se", "4i", 0.3336, 0, 0.1665], ["S", "2c", 0, 0, 0.5]], "relaxed_in": "r²SCAN", "starting_structure": "a calculated one from the Alexandria database"}, "values": {"sites": {"Y1": {"Vzz_1e21_V_per_m2": 0.45, "asymmetry": 0.14}, "Y2": {"Vzz_1e21_V_per_m2": 0.92, "asymmetry": 0.39}, "Y3": {"Vzz_1e21_V_per_m2": -0.94, "asymmetry": 0.58}, "P1": {"Vzz_1e21_V_per_m2": -0.67, "asymmetry": 0.94}, "P2": {"Vzz_1e21_V_per_m2": 0.56, "asymmetry": 0.3}, "Se": {"Vzz_1e21_V_per_m2": -0.51, "asymmetry": 0.96}, "S": {"Vzz_1e21_V_per_m2": 0.31, "asymmetry": 0.16, "Vzz_axis": "along b", "isotope": "33S", "quadrupole_coupling_size_MHz": 0.526, "highest_NQR_line_MHz": 0.264}}}, "ground_state": {"method": "r²SCAN", "program": "dft", "energy_above_hull_meV_per_atom": 4, "magnetic_order": "none"}, "notes_on_the_results": {"notes": ["At S, a coarser mesh of k-points changes the gradient by 8%.", "By Löwdin's projections, S's p orbital along the axis of Vzz holds 1.61 electrons, and the two across it 1.60 each on average. These counts move charge from anions to cations, so they compare only between sites with like neighbours, and to about 0.03 electron. In our tests an imbalance of under 0.2 electron followed the gradient poorly.", "At Y1, Y2, Y3, P1, P2 and Se, a coarser mesh of k-points may change the gradient by up to a quarter, or by 0.04 × 10²¹ V/m² where it is small.", "Where the asymmetry is near 1, Vzz's sign and axis say little."]}, "run_times": {"this_property": ["r²SCAN single point with electric field gradients, 2 runs (12 atoms): 11 s (288 k-points) and 22 s (756 k-points) on 16 vCPUs (AMD EPYC).", "r²SCAN single point (12 atoms, 288 k-points): 16 s on 16 vCPUs (AMD EPYC).", "Together these used 13 vCPU-minutes."]}}